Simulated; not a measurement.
{"formula": "Sr3SnAs4", "space_group": "Pnma", "property": "point defect", "of": {"defect": "Se on As's site", "site": ["As", "4c", 0.1849, 0.25, 0.7879]}, "method": {"name": "DD-RSH-CAM supercell at one k-point, with the atoms held where r²SCAN+rVV10 left them after a search in PBEsol, and corrected for its size", "program": "VASP 6.6.1, with our DFT code for the band gap and the permittivities, and pydefect 0.10.1 for the correction", "known_error": "Seventeen donors' levels were 0.19 eV from measured ones on average, but the six deeper than 0.1 eV were 0.4 off and the worst 1.7."}, "notes": ["Charges from +1 to −1 were calculated, in a supercell of 64 atoms whose images lie 13.1 Å apart. There, at one mean-value k-point, away from Γ, VASP relaxed 13 defect structures with PBEsol, and then, with r²SCAN+rVV10, the best at each charge that the defect held. A relaxation stops, often at its first step in the second functional, once it is predicted to gain under 4 meV more in the first or 8 meV in the second, and that gain is counted. One that runs out of steps may have up to 50 meV left. The size correction (after Kumagai and Oba) uses a static permittivity of 19 to 29 by axis. Of three sites it is on the one that is lowest at a charge of +1, by 0.11 and 0.91 eV in PBEsol. Its other charges were started only there, and on another site its levels may differ.", "Only the nearest neighbours are listed, so longer bonds may be left out.", "A shallow level's depth isn't the hybrid's own, since the model takes its mass and permittivity from the study in r²SCAN."], "caution": "Some of these results are doubtful; see the notes after them.", "values": {"host_band_gap_eV": 1.18, "stable_charges": [1, 0], "further_charges_may_be_stable": true, "transition_levels": [{"charges": "+1/0", "above_valence_band_eV": 1.17, "below_conduction_band_eV": 0.01, "kind": "shallow donor"}]}, "structure": {"cell": {"a": 8.546, "b": 10.811, "c": 9.982}, "sites": [["Sr", "4c", 0.156, 0.25, 0.0903], ["Sr", "8d", 0.0514, 0.5536, 0.3102], ["Sn", "4c", 0.265, 0.25, 0.5425], ["As", "4c", 0.0205, 0.25, 0.3897], ["As", "4c", 0.1849, 0.25, 0.7879], ["As", "8d", 0.1304, 0.5327, 0.9603]], "relaxed_in": "r²SCAN+rVV10", "starting_structure": "a calculated one from the Alexandria database"}, "ground_state": {"method": "r²SCAN+rVV10", "program": "our DFT code", "energy_above_hull_meV_per_atom": 83, "magnetic_order": "none"}, "notes_on_the_results": {"notes": ["VASP then ran DD-RSH-CAM on two of the defect's structures and on the perfect cell, with the atoms held. Those are the states that were stable in r²SCAN or might become so, and the hybrid hasn't tested any other charge. The valence-band top is the perfect cell's highest level, moved by r²SCAN's step from its k-point to the true top, and the gap of 1.2 eV is DD-RSH-CAM's by our DFT code. These values leave out spin–orbit coupling, which hardly changes the ground state's gap. DD-RSH-CAM's share of exact exchange falls from 100% at short range to 8% at long range, which is the inverse of the crystal's electronic permittivity, and is half way between at 0.4 Å.", "As the Fermi level rises through the gap, the defect's charge goes from +1 to 0. (+1/0) is shallow: no deeper state of its electron was found, and a hydrogen-like model with a calculated band mass of 0.4 free-electron masses binds it by roughly 0.011 eV. No negative state was found to be stable in the gap (but no starting structure put a second electron into the first one's distortion).", "Counting from the valence-band top, the study from r²SCAN+rVV10's energies, in HSE06's gap of 1.1 eV, has (+1/0) at 1.08 eV. That puts (+1/0) 0.06 eV below HSE06's conduction-band bottom. That study's energy at a charge of 0 isn't plain r²SCAN's, whose self-interaction tends to spread a carrier. The trapped electron's energy is taken from its orbital, as calculated in the same structure without that carrier. Not all of that study's levels are settled.", "At a charge of +1, it has 1 Sn at 2.66 Å and 5 Sr at 3.08 to 3.14 Å, where As had 1 Sn at 2.54 Å and 5 Sr at 3.03 to 3.10 Å.", "At a charge of −1 the extra electrons spread widely from each of the search's usual starting structures that settled in PBEsol, whose conduction band lies too low. So four distorted starting structures were relaxed again at a k-point where that band lies 0.17 eV higher. The lowest structure that kept those electrons localised wasn't the best at that charge back at the usual k-point. A DX centre isn't ruled out.", "The remaining notes are on the crystal's structure and ground state.", "At its size, the gap in r²SCAN+rVV10 is typically 20 to 40% too narrow, by our tests, and can be under half the real one."]}, "run_times": {"this_property": ["Our DFT code, r²SCAN DFPT permittivity and Born charges with their ground state (32 atoms, 36 k-points, 288-point k-mesh for the density and further k-points of its own for the field's response): 13 min on 32 vCPUs (AMD EPYC).", "Our DFT code, RPA@r²SCAN dielectric matrix at one q-point with its ground state (32 atoms, 1 k-point, 3,847 empty bands, 100 eV screening cutoff): 3.9 min on 16 vCPUs (Intel Xeon).", "Our DFT code, DD-RSH-CAM single point (32 atoms, 8 k-points): 2.0 min on 32 vCPUs (AMD EPYC).", "Our DFT code, DD-RSH-CAM's screened stand-in single point with band energies (32 atoms, 8 k-points, bands at 5 k-points): 6.0 min on 32 vCPUs (AMD EPYC).", "Our DFT code, r²SCAN single point, 2 runs (32 atoms): 9 s (54 k-points) and 12 s (3×3×3 k-mesh) on 16 vCPUs (AMD EPYC).", "Our DFT code, r²SCAN single point with band energies, 4 runs (32 atoms, 36 k-points): from 17 s (bands at 4 k-points) to 43 s (bands at 22 k-points) on 16 vCPUs, summing to 2.0 min.", "Our DFT code, HSE06 single point with band energies (32 atoms, 8 k-points, bands at 5 k-points): 3.9 min on 32 vCPUs (AMD EPYC).", "Our DFT code, r²SCAN DFPT Γ-point phonons, permittivity and Born charges with their ground state (32 atoms, 36 k-points, 288-point k-mesh for the density and further k-points of its own for the field's response): 19 min on 32 vCPUs (Intel Xeon).", "pydefect, finite-size charge corrections, 20 runs: 1 to 4 s each on 4 vCPUs, summing to 52 s.", "Its runs, timed or not, include those on the perfect crystal, and the semilocal search for the defect's structures."]}}